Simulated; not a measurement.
{"formula": "Ca4UN4", "space_group": "C2/m", "property": "Bader charges", "method": {"name": "r²SCAN, with Bader's analysis of the density", "program": "our DFT code", "known_error": "In our tests on over 100 crystals, our DFT code's and VASP's mean charges of an element differed by 0.01 e in the median, and by about 0.3 e at most, in perchlorates, where our DFT code's match a calculation with all the electrons."}, "notes": ["Sites are numbered by element in the order of the structure's list, and are given only where an element's atoms differ by 0.05 e or more.", "A Bader charge is not an oxidation state: in a salt it's usually smaller, and in an alloy it also counts how the atoms share the space.", "Our own script averages the atoms' charges, and gives any maximum of the density on a bond between two like atoms of a non-metal or metalloid to those atoms.", "The values leave out spin–orbit coupling.", "The remaining notes are on the crystal's structure and ground state.", "A partly filled 5f shell has several states in r²SCAN, and a calculation can end in one that is up to 0.1 eV per atom above the lowest, with another gap and another ranking of the magnetic orders. In our tests against measurement, r²SCAN bound U₂N₃ too strongly, by 0.12 to 0.15 eV per atom, though it had UN's formation energy right.", "The ground state's moments on uranium are the spins alone, without the orbital moments that spin–orbit coupling brings. The real moments on uranium, and their order, may be quite different, or they may vanish.", "r²SCAN puts the filled 5f levels of uranium too high and the empty ones too low, so the real gap may be much wider than r²SCAN's.", "r²SCAN can choose the wrong magnetic order, or give one to a crystal that really has none."], "caution": "The crystal's structure or ground state is in some doubt; see the notes after the results.", "values": {"mean_charges_e": {"Ca": 1.37, "U": 2.31, "N": -1.82}, "charges_of_unlike_sites_e": {"Ca1": 1.41, "Ca2": 1.34, "N1": -1.86, "N2": -1.78}, "mean_basin_volumes_Å3": {"Ca": 14.2, "U": 16.6, "N": 17.6}, "electrons_outside_the_atoms_per_formula_unit": 0.52}, "structure": {"cell": {"a": 11.684, "b": 3.551, "c": 8.6, "beta": 120.56}, "sites": [["Ca", "4i", 0.2043, 0, 0.81], ["Ca", "4i", 0.3856, 0, 0.6093], ["U", "2a", 0, 0, 0], ["N", "4i", 0.1884, 0, 0.2761], ["N", "4i", 0.4169, 0, 0.0892]], "relaxed_in": "r²SCAN", "starting_structure": "a calculated one from the Alexandria database"}, "ground_state": {"method": "r²SCAN", "program": "our DFT code", "energy_above_hull_meV_per_atom": 26, "magnetic_order": "antiferromagnetic"}, "notes_on_the_results": {"notes": ["The density has maxima away from the nuclei, whose 0.52 electrons per formula unit belong to no atom.", "The basins leave out 6% of the cell, where the density is under 0.001 electrons per bohr³ or belongs to no atom.", "The remaining notes are on the crystal's structure and ground state.", "The ground state's band edges weren't searched for again with spin–orbit coupling, so its gap with that may be too wide."]}, "run_times": {"this_property": ["Our DFT code, r²SCAN single point with Bader charges (36 atoms, 72 k-points, spin-polarised): 4.6 min on 16 vCPUs (Intel Xeon)."]}}